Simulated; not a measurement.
{"formula": "AgNbO(SeO3)2", "space_group": "Cmcm", "property": "electric field gradients and quadrupole couplings", "method": {"name": "r²SCAN+rVV10", "program": "dft", "known_error": "In our tests on 74 crystals, 83 quadrupole couplings of various elements lay typically 10% from the measured ones, and within 25% four times in five, though small ones can be far off."}, "notes": ["The gradients are for atoms at rest. Vzz is the tensor's principal value of largest size. A coupling is the size of eQVzz/h, for the isotope's tabulated quadrupole moment Q (Stone, IAEA, INDC(NDS)-0833, 2021). A site's number counts its element's sites in the structure's order.", "The remaining notes are on the crystal's structure and ground state.", "r²SCAN+rVV10 puts Cu's and Ag's filled d levels too high, so such a compound's gap is typically 0.8 to 1.5 eV too narrow, and can close."], "values": {"sites": {"Ag": {"Vzz_1e21_V_per_m2": 12.9, "asymmetry": 0.17}, "Nb": {"Vzz_1e21_V_per_m2": -12.1, "asymmetry": 0.02, "Vzz_axis": "towards a neighbouring O", "isotope": "93Nb", "quadrupole_coupling_size_MHz": 93.9, "highest_NQR_line_MHz": 15.6}, "Se": {"Vzz_1e21_V_per_m2": -38.5, "asymmetry": 0.38}, "O1": {"Vzz_1e21_V_per_m2": -1.16, "asymmetry": 0.03, "isotope": "17O", "quadrupole_coupling_size_MHz": 0.716, "highest_NQR_line_MHz": 0.215}, "O2": {"Vzz_1e21_V_per_m2": 13.0, "asymmetry": 0.24, "isotope": "17O", "quadrupole_coupling_size_MHz": 8.04, "highest_NQR_line_MHz": 2.38}, "O3": {"Vzz_1e21_V_per_m2": 12.8, "asymmetry": 0.12, "isotope": "17O", "quadrupole_coupling_size_MHz": 7.95, "highest_NQR_line_MHz": 2.38}}}, "structure": {"cell": {"a": 10.691, "b": 7.748, "c": 7.288}, "sites": [["Ag", "4a", 0, 0, 0], ["Nb", "4b", 0, 0.5, 0], ["Se", "8g", 0.2127, 0.2351, 0.25], ["O", "4c", 0, 0.5829, 0.25], ["O", "8g", 0.1462, 0.0406, 0.25], ["O", "16h", 0.1318, 0.3287, 0.0665]], "relaxed_in": "r²SCAN+rVV10", "starting_structure": "a measured one from the Crystallography Open Database"}, "ground_state": {"method": "r²SCAN+rVV10", "program": "dft", "energy_above_hull_meV_per_atom": 0, "magnetic_order": "none"}, "notes_on_the_results": {"notes": ["Among the atoms of Nb, Vzz lies along 2 different directions.", "By Löwdin's projections, Nb's d orbitals hold 3.01 electrons, and dxy + dx²−y² − (dxz + dyz)/2 − dz² is −0.05, with z along the axis of Vzz. These counts move charge from anions to cations, so they compare only between sites with like neighbours, and to about 0.03 electron. A positive imbalance makes Vzz more positive, but uneven p orbitals, which aren't counted, often outweigh it."]}, "run_times": {"this_property": ["r²SCAN+rVV10 single point with electric field gradients (22 atoms, 128 k-points): 10 s on 16 vCPUs (AMD EPYC).", "r²SCAN+rVV10 single point (22 atoms, 128 k-points): 12 s on 16 vCPUs (AMD EPYC).", "Together these used 5.9 vCPU-minutes."]}}